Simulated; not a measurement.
{"formula": "C26H38N4O8P2", "space_group": "P-1", "property": "Bader charges", "method": {"name": "r²SCAN+rVV10, with Bader's analysis of the density", "program": "our DFT code", "known_error": "In our tests on over 100 crystals, our DFT code's and VASP's mean charges of an element differed by 0.01 e in the median, and by about 0.3 e at most, in perchlorates, where our DFT code's match a calculation with all the electrons."}, "notes": ["Sites are numbered by element in the order of the structure's list, and are given only where an element's atoms differ by 0.05 e or more.", "A Bader charge is not an oxidation state: in a salt it's usually smaller, and in an alloy it also counts how the atoms share the space.", "Our own script averages the atoms' charges, and gives any maximum of the density on a bond between two like atoms of a non-metal or metalloid to those atoms.", "The remaining notes are on the crystal's structure and ground state.", "In a crystal of molecules, the gap in r²SCAN+rVV10 was typically 35 to 45% narrower than by G₀W₀ in our tests."], "values": {"mean_charges_e": {"C": 0.1, "H": 0.19, "P": 3.64, "O": -1.45, "N": -1.34}, "charges_of_unlike_sites_e": {"C1": -0.03, "C2": -0.03, "C3": -0.64, "C4": -0.04, "C5": 0.45, "C6": -0.05, "C7": 0.0, "C8": 0.55, "C9": 0.46, "C10": 0.0, "C11": 0.31, "C12": 0.32, "C13": -0.05, "H1": 0.06, "H2": 0.61, "H3": 0.03, "H4": 0.04, "H5": 0.05, "H6": 0.19, "H7": 0.06, "H8": 0.09, "H9": 0.56, "H10": 0.14, "H11": 0.09, "H12": 0.1, "H13": 0.09, "H14": 0.62, "H15": 0.06, "H16": 0.04, "H17": 0.04, "H18": 0.06, "H19": 0.66, "O1": -1.25, "O2": -1.54, "O3": -1.48, "O4": -1.54, "N1": -1.39, "N2": -1.28}, "mean_basin_volumes_Å3": {"C": 10.0, "H": 5.1, "P": 3.5, "O": 18.4, "N": 12.2}}, "structure": {"cell": {"a": 6.938, "b": 9.92, "c": 10.387, "alpha": 99.57, "beta": 95.45, "gamma": 108.42}, "sites": [["C", "2i", 0.0033, 0.3082, 0.4766], ["C", "2i", 0.06, 0.5689, 0.4877], ["C", "2i", 0.106, 0.8365, 0.4927], ["C", "2i", 0.1753, 0.3233, 0.4161], ["C", "2i", 0.2265, 0.3048, 0.9863], ["C", "2i", 0.2367, 0.5784, 0.4272], ["C", "2i", 0.2356, 0.4432, 0.0375], ["C", "2i", 0.2564, 0.5469, 0.9556], ["C", "2i", 0.262, 0.3594, 0.7768], ["C", "2i", 0.268, 0.4986, 0.8206], ["C", "2i", 0.2584, 0.7304, 0.1419], ["C", "2i", 0.2741, 0.785, 0.9154], ["C", "2i", 0.2911, 0.4576, 0.3912], ["H", "2i", -0.0071, 0.8887, 0.4716], ["H", "2i", 0.0633, 0.0507, 0.2024], ["H", "2i", 0.1265, 0.6564, 0.1732], ["H", "2i", 0.1817, 0.8276, 0.4055], ["H", "2i", 0.1479, 0.7397, 0.8321], ["H", "2i", 0.2087, 0.2217, 0.0452], ["H", "2i", 0.2255, 0.2308, 0.3909], ["H", "2i", 0.2253, 0.471, 0.1411], ["H", "2i", 0.2312, 0.1573, 0.8184], ["H", "2i", 0.2743, 0.3179, 0.6759], ["H", "2i", 0.2595, 0.8835, 0.9706], ["H", "2i", 0.2452, 0.838, 0.157], ["H", "2i", 0.2838, 0.5705, 0.7516], ["H", "2i", 0.2966, 0.0701, 0.2328], ["H", "2i", 0.3328, 0.6821, 0.412], ["H", "2i", 0.3978, 0.7353, 0.204], ["H", "2i", 0.4282, 0.4658, 0.3465], ["H", "2i", 0.4193, 0.8129, 0.8762], ["H", "2i", 0.4238, 0.1035, 0.4869], ["P", "2i", 0.2995, 0.964, 0.626], ["O", "2i", 0.1859, 0.0573, 0.1617], ["O", "2i", 0.2038, 0.9925, 0.7472], ["O", "2i", 0.3619, 0.1108, 0.5719], ["O", "2i", 0.4818, 0.9116, 0.6416], ["N", "2i", 0.2405, 0.2645, 0.8578], ["N", "2i", 0.2646, 0.6829, 1.0028]], "relaxed_in": "r²SCAN+rVV10", "starting_structure": "a measured one from the Crystallography Open Database"}, "ground_state": {"method": "r²SCAN+rVV10", "program": "our DFT code", "energy_above_hull_meV_per_atom": 147, "magnetic_order": "none"}, "run_times": {"this_property": ["Our DFT code, r²SCAN+rVV10 single point with Bader charges (78 atoms, 72 k-points): 82 s on 16 vCPUs (Intel Xeon)."]}}